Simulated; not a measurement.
{"material": "PtSTe on In₂Se₃-oct", "family": "stacked monolayers of unlike semiconductors", "design": {"first": "In2Se3-oct", "second": "PtSTe"}, "what": "The band offsets of one monolayer on another. The barrier for an electron is the second sheet's conduction edge less the first's, and for a hole the first's valence edge less the second's. Where a sheet's two faces are of different elements, the one named last faces the other sheet. A polar sheet's free structure may be given either way up. No sheet's stability was tested. Structures are Cartesian, in Å.", "method": "Each free sheet is relaxed in r²SCAN+rVV10 within its structure type, after a rough relaxation in PBEsol. Its band edges against the vacuum are HSE06's, with r²SCAN's shift by spin–orbit coupling. A slightly strained common cell, relaxed in r²SCAN+rVV10, adds the dipole that joining makes. It stands for a twisted or incommensurate stack, on which the spacing and binding depend. The sheets' mixing of states and screening of each other are left out, as are excitons, and an alloy is one ordered cell. All is in VASP, without spin polarisation.", "check_against_measurements": {"summary": "No barrier for electrons was scored against a measurement in this family. Five between dichalcogenides of Mo, W or Pt were missed by 0.07 eV on average (Baranowski 2017, Li 2021, Catanzaro 2023, Zhao 2024, Zhang 2025). The one that was found for another sheet, from MoS₂ into BN, is converted from two measurements for holes that disagree (Xing 2020, Huberich 2026), and the calculation is 1.3 eV under their mean. The barrier for holes failed its check, mostly through doubtful measurements that it missed by up to 2.8 eV, as from WSe₂ into SnS₂ (Zribi 2019). It was 0.4 to 0.5 eV too small into BN from three dichalcogenides (Ulstrup 2019, Sushko 2020, Magorrian 2022), and 0.4 too large from MoSe₂ into PbI₂ (Xiao 2020). From WS₂ into GaS it is 0.97 eV, against 0.58 for stoichiometric GaS and 0.92 for a sulphur-poor film (Lu 2021). The least change below is a guess from those misses. No binding energy was checked.", "properties": {"barrier for electrons": {"bar": "unchecked", "least_change_taken_as_resolved": "0.6 eV"}}, "failed": {"barrier for holes": "an error in a change of 1.12 eV, against a bar of 0.35 and 1.07 for predicting no change, mostly through three doubtful measurements among nine"}}, "caution": "Some of these results are doubtful; see the notes after them.", "first": {"name": "In2Se3-oct", "formula": "In2Se3", "structure_type": "the polar α form, whose octahedral In is nearer the other sheet for oct, and whose tetrahedral In for tet", "edges_against_the_facing_vacuum_eV": {"r2SCAN": {"valence": -6.705, "conduction": -5.499}, "HSE06": {"valence": -6.989, "conduction": -5.432}, "HSE06_with_spin_orbit_shift": {"valence": -6.934, "conduction": -5.43}}, "edges_in_this_cell's_zone": ["Γ", "Γ"], "gap_eV": 1.504, "least_direct_gap_eV": 1.504, "vacuum_rise_from_far_to_facing_side_eV": 1.433, "before_relaxing": {"symbols": ["Se", "In", "Se", "In", "Se"], "cell": [[4.0348, 0.0, 0.0], [-2.0174, 3.494239, 0.0], [0.0, 0.0, 20.217328]], "positions": [[0.0, 0.0, 7.0], [0.0, 2.329493, 8.199109], [0.0, 2.329493, 10.819109], [2.0174, 1.164746, 12.018218], [0.0, 0.0, 13.217328]]}, "relaxed": {"symbols": ["Se", "In", "Se", "In", "Se"], "cell": [[4.032916, 0.0, 0.0], [-2.016458, 3.492607, 0.0], [0.0, 0.0, 20.744168]], "positions": [[0.0, 0.0, 7.0], [-0.0, 2.328405, 8.237844], [-0.0, 2.328405, 10.748834], [2.016458, 1.164202, 12.42927], [0.0, 0.0, 13.744168]]}}, "second": {"name": "PtSTe", "formula": "PtTeS", "structure_type": "octahedra, like CdI₂", "edges_against_the_facing_vacuum_eV": {"r2SCAN": {"valence": -4.989, "conduction": -3.911}, "HSE06": {"valence": -5.158, "conduction": -3.717}, "HSE06_with_spin_orbit_shift": {"valence": -4.976, "conduction": -3.746}}, "edges_in_this_cell's_zone": ["Γ", "K"], "gap_eV": 1.23, "least_direct_gap_eV": 1.786, "vacuum_rise_from_far_to_facing_side_eV": -1.621, "before_relaxing": {"symbols": ["S", "Pt", "Te"], "cell": [[3.4463, 0.0, 0.0], [-1.72315, 2.984583, 0.0], [0.0, 0.0, 17.243592]], "positions": [[-0.0, 1.989722, 7.0], [0.0, 0.0, 8.359818], [1.72315, 0.994861, 10.243592]]}, "relaxed": {"symbols": ["S", "Pt", "Te"], "cell": [[3.755893, 0.0, 0.0], [-1.877947, 3.252699, 0.0], [0.0, 0.0, 16.6527]], "positions": [[-0.0, 2.168466, 7.0], [-0.0, 0.0, 8.208981], [1.877947, 1.084233, 9.6527]]}}, "alignment": "type III, with the conduction edge of In₂Se₃-oct 0.10 eV below the valence edge of PtSTe", "barriers_from_first_into_second_eV": {"electron": 1.326, "hole": -1.6}, "stack": {"principal_strains": [[-0.0152, -0.0152], [0.0159, 0.0159]], "spacing_A": 3.554, "rigid_binding_meV_per_A2": 14.71, "rise_of_second_sheet_by_the_dipole_eV": -0.358, "before_relaxing": {"symbols": ["Se", "In", "Se", "In", "Se", "Se", "In", "Se", "In", "Se", "Se", "In", "Se", "In", "Se", "Se", "In", "Se", "In", "Se", "Se", "In", "Se", "In", "Se", "Se", "In", "Se", "In", "Se", "Se", "In", "Se", "In", "Se", "Se", "In", "Se", "In", "Se", "Se", "In", "Se", "In", "Se", "Se", "In", "Se", "In", "Se", "Se", "In", "Se", "In", "Se", "Se", "In", "Se", "In", "Se", "S", "Pt", "Te", "S", "Pt", "Te", "S", "Pt", "Te", "S", "Pt", "Te", "S", "Pt", "Te", "S", "Pt", "Te", "S", "Pt", "Te", "S", "Pt", "Te", "S", "Pt", "Te", "S", "Pt", "Te", "S", "Pt", "Te", "S", "Pt", "Te", "S", "Pt", "Te"], "cell": [[13.757913, 0.0, 0.0], [6.878957, 11.914705, 0.0], [0.0, 0.0, 26.825868]], "positions": [[3.439479, 5.957352, 7.0], [5.732464, 5.957352, 8.237844], [5.732464, 5.957352, 10.748834], [4.585971, 3.971568, 12.42927], [3.439479, 5.957352, 13.744168], [6.878957, 7.943136, 7.0], [9.171943, 7.943136, 8.237844], [9.171943, 7.943136, 10.748834], [8.025449, 5.957352, 12.42927], [6.878957, 7.943136, 13.744168], [10.318435, 9.928921, 7.0], [12.611421, 9.928921, 8.237844], [12.611421, 9.928921, 10.748834], [11.464928, 7.943136, 12.42927], [10.318435, 9.928921, 13.744168], [0.0, 0.0, 7.0], [2.292986, 0.0, 8.237844], [2.292986, 0.0, 10.748834], [8.02545, 9.928921, 12.42927], [0.0, 0.0, 13.744168], [3.439478, 1.985784, 7.0], [5.732464, 1.985784, 8.237844], [5.732464, 1.985784, 10.748834], [4.585971, 0.0, 12.42927], [3.439478, 1.985784, 13.744168], [6.878957, 3.971568, 7.0], [9.171943, 3.971568, 8.237844], [9.171943, 3.971568, 10.748834], [8.025449, 1.985784, 12.42927], [6.878957, 3.971568, 13.744168], [10.318435, 5.957352, 7.0], [12.611421, 5.957352, 8.237844], [12.611421, 5.957352, 10.748834], [11.464928, 3.971568, 12.42927], [10.318435, 5.957352, 13.744168], [13.757914, 7.943136, 7.0], [16.0509, 7.943136, 8.237844], [16.0509, 7.943136, 10.748834], [14.904406, 5.957352, 12.42927], [13.757914, 7.943136, 13.744168], [17.197392, 9.928921, 7.0], [5.732465, 9.928921, 8.237844], [5.732465, 9.928921, 10.748834], [4.585971, 7.943136, 12.42927], [17.197392, 9.928921, 13.744168], [6.878957, 0.0, 7.0], [9.171943, 0.0, 8.237844], [9.171943, 0.0, 10.748834], [14.904406, 9.928921, 12.42927], [6.878957, 0.0, 13.744168], [10.318435, 1.985784, 7.0], [12.611421, 1.985784, 8.237844], [12.611421, 1.985784, 10.748834], [11.464928, 0.0, 12.42927], [10.318435, 1.985784, 13.744168], [13.757914, 3.971568, 7.0], [2.292986, 3.971568, 8.237844], [2.292986, 3.971568, 10.748834], [1.146493, 1.985784, 12.42927], [13.757914, 3.971568, 13.744168], [15.655365, 9.640663, 19.825868], [17.242817, 11.168189, 18.616887], [15.126214, 11.7792, 17.173168], [14.597064, 5.9746, 19.825868], [16.184516, 7.502126, 18.616887], [14.067913, 8.113137, 17.173168], [13.538763, 2.308537, 19.825868], [15.126215, 3.836063, 18.616887], [13.009612, 4.447074, 17.173168], [11.951311, 8.724147, 19.825868], [13.538763, 10.251673, 18.616887], [11.422161, 10.862684, 17.173168], [10.89301, 5.058084, 19.825868], [12.480462, 6.58561, 18.616887], [10.36386, 7.196621, 17.173168], [9.834709, 1.392021, 19.825868], [11.422161, 2.919547, 18.616887], [9.305558, 3.530558, 17.173168], [8.247258, 7.807631, 19.825868], [9.83471, 9.335157, 18.616887], [7.718107, 9.946168, 17.173168], [7.188957, 4.141568, 19.825868], [8.776408, 5.669094, 18.616887], [6.659806, 6.280105, 17.173168], [6.130655, 0.475505, 19.825868], [7.718107, 2.003031, 18.616887], [5.601505, 2.614042, 17.173168], [4.543204, 6.891116, 19.825868], [6.130656, 8.418642, 18.616887], [17.771967, 9.029653, 17.173168], [3.484903, 3.225053, 19.825868], [5.072355, 4.752579, 18.616887], [16.713666, 5.36359, 17.173168], [9.305559, 11.473694, 19.825868], [4.014054, 1.086516, 18.616887], [1.897451, 1.697527, 17.173168], [19.359419, 10.557179, 19.825868], [0.31, 0.17, 18.616887], [11.951311, 0.781011, 17.173168]]}, "relaxed": {"symbols": ["Se", "In", "Se", "In", "Se", "Se", "In", "Se", "In", "Se", "Se", "In", "Se", "In", "Se", "Se", "In", "Se", "In", "Se", "Se", "In", "Se", "In", "Se", "Se", "In", "Se", "In", "Se", "Se", "In", "Se", "In", "Se", "Se", "In", "Se", "In", "Se", "Se", "In", "Se", "In", "Se", "Se", "In", "Se", "In", "Se", "Se", "In", "Se", "In", "Se", "Se", "In", "Se", "In", "Se", "S", "Pt", "Te", "S", "Pt", "Te", "S", "Pt", "Te", "S", "Pt", "Te", "S", "Pt", "Te", "S", "Pt", "Te", "S", "Pt", "Te", "S", "Pt", "Te", "S", "Pt", "Te", "S", "Pt", "Te", "S", "Pt", "Te", "S", "Pt", "Te", "S", "Pt", "Te"], "cell": [[13.757913, 0.0, 0.0], [6.878957, 11.914705, 0.0], [0.0, 0.0, 26.968303]], "positions": [[3.440724, 5.957614, 7.001461], [5.733785, 5.956094, 8.26875], [5.733492, 5.956369, 10.779699], [4.594338, 3.967399, 12.470678], [3.450193, 5.9718, 13.803945], [6.878889, 7.94393, 7.002935], [9.172162, 7.940976, 8.269485], [9.169061, 7.942617, 10.781464], [8.019737, 5.957691, 12.476407], [6.877792, 7.949591, 13.829139], [10.317099, 9.928547, 7.003603], [12.611819, 9.929611, 8.268521], [12.610387, 9.929895, 10.77905], [11.451354, 7.939032, 12.464977], [10.308312, 9.918861, 13.825112], [0.000604, -0.000114, 7.004603], [2.29428, 0.000762, 8.269788], [2.293238, -0.001182, 10.782882], [8.020837, 9.930618, 12.481676], [0.003373, 0.001503, 13.833614], [3.440175, 1.984709, 7.002332], [5.733934, 1.986913, 8.269075], [5.734064, 1.984766, 10.780256], [4.580207, -0.006058, 12.474944], [3.449156, 1.987343, 13.827093], [6.879246, 3.971425, 7.0], [9.171123, 3.970435, 8.268777], [9.170404, 3.971343, 10.779824], [8.025995, 1.98909, 12.478662], [6.88285, 3.975208, 13.832869], [10.317349, 5.956606, 7.001255], [12.610921, 5.956237, 8.268074], [12.609423, 5.956122, 10.777698], [11.464627, 3.964818, 12.469487], [10.318895, 5.940644, 13.818863], [13.757126, 7.943123, 7.001631], [16.050697, 7.943461, 8.267931], [16.051992, 7.944573, 10.777439], [14.909641, 5.9524, 12.457107], [13.748494, 7.937285, 13.792016], [17.197891, 9.93052, 7.002362], [5.731439, 9.928476, 8.26966], [5.732935, 9.93056, 10.782236], [4.590924, 7.955047, 12.466554], [17.186942, 9.943772, 13.813409], [6.878449, 0.000443, 7.000836], [9.170421, 0.001494, 8.268874], [9.1728, 0.003274, 10.779744], [14.901239, 9.938442, 12.462879], [6.86435, 0.001342, 13.822259], [10.318831, 1.985882, 7.000981], [12.609889, 1.986416, 8.269332], [12.611776, 1.985614, 10.781252], [11.470707, 0.008632, 12.475983], [10.318535, 1.982516, 13.830992], [13.758809, 3.970117, 7.002064], [2.294543, 3.97215, 8.268602], [2.295257, 3.969283, 10.779071], [1.156148, 1.976449, 12.472913], [13.774096, 3.962854, 13.807296], [15.658785, 9.645319, 19.96507], [17.245894, 11.164601, 18.774755], [15.136525, 11.776854, 17.37019], [14.593075, 5.969571, 19.968303], [16.19152, 7.499083, 18.793394], [14.075628, 8.117181, 17.403845], [13.525269, 2.299765, 19.961171], [15.116575, 3.831824, 18.784719], [12.997379, 4.452966, 17.386761], [11.951489, 8.733326, 19.964759], [13.541137, 10.26121, 18.783625], [11.427209, 10.87108, 17.371955], [10.888383, 5.054931, 19.959123], [12.477644, 6.588558, 18.78909], [10.367597, 7.212233, 17.375928], [9.829832, 1.387618, 19.953945], [11.413958, 2.914795, 18.773051], [9.305031, 3.534902, 17.357776], [8.256323, 7.808787, 19.957776], [9.836142, 9.343162, 18.777076], [7.721894, 9.947395, 17.36293], [7.19641, 4.141626, 19.949709], [8.779883, 5.67016, 18.768687], [6.660567, 6.275225, 17.365515], [6.127076, 0.489127, 19.955733], [7.717764, 2.006361, 18.763692], [5.59613, 2.610993, 17.361096], [4.556253, 6.886741, 19.962814], [6.140371, 8.413686, 18.775644], [17.781957, 9.016947, 17.381958], [3.480621, 3.224079, 19.959741], [5.075066, 4.748854, 18.77492], [16.704514, 5.353874, 17.391676], [9.301221, 11.478492, 19.96008], [4.008955, 1.091505, 18.772457], [1.884135, 1.695873, 17.369892], [19.362673, 10.55037, 19.960616], [0.305864, 0.166509, 18.775071], [11.951781, 0.776085, 17.363965]]}}, "notes_on_the_results": {"warnings": ["Whatever its alignment is said to be, the junction has next to no gap, by HSE06's or r²SCAN's edges or at the k-points of the strained stack. Electrons can then cross between the sheets, which the stack's coarse k-mesh counts badly, so the dipole, the barriers and the type of alignment are unreliable."]}, "run_times": ["r²SCAN+rVV10 relaxation of a free sheet in VASP, on 8×8 k-points, 2 runs (3 to 5 atoms): 341 to 721 s each on 16 vCPUs (AMD EPYC, Intel Xeon).", "r²SCAN and HSE06 bands of a free sheet in VASP, on 12×12 k-points, 2 runs (3 to 5 atoms): 122 to 525 s each on 16 vCPUs (AMD EPYC, Intel Xeon).", "r²SCAN bands of a free sheet with spin–orbit coupling in VASP, on 24×24 k-points, 2 runs (3 to 5 atoms): 206 to 746 s each on 16 vCPUs (AMD EPYC, Intel Xeon).", "r²SCAN+rVV10 search for the stack's spacing in VASP, on 2×2 k-points (99 atoms): 12,728 s on 60 vCPUs (AMD EPYC).", "r²SCAN+rVV10 relaxation of the stack in VASP, on 2×2 k-points (99 atoms): 3,531 s on 60 vCPUs (AMD EPYC).", "r²SCAN+rVV10 energy and dipole of the stack in VASP, on 2×2 k-points (99 atoms): 2,099 s on 60 vCPUs (AMD EPYC).", "r²SCAN+rVV10 energy and dipole of the stack's lower sheet in VASP, on 2×2 k-points (60 atoms): 651 s on 60 vCPUs (AMD EPYC).", "r²SCAN+rVV10 energy and dipole of the stack's upper sheet in VASP, on 2×2 k-points (39 atoms): 424 s on 60 vCPUs (AMD EPYC)."]}